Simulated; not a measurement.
{"formula": "KCu2VCl8", "space_group": "P-1", "property": "altermagnetism and spin splitting", "method": {"name": "r²SCAN+rVV10", "program": "dft", "known_error": "Its classing of a given order agreed with a second analysis for all 137 antiferromagnets in our tests, so it is as sure as the calculated order and structure."}, "notes": ["The remaining notes are on the crystal's structure and ground state.", "r²SCAN binds monovalent Cu in halides too weakly against divalent Cu and the metal, by 0.3 to 0.5 eV for each Cu atom in our tests against measurement. So it makes the real CuCl, CuBr and CuI unstable, and halides with less Cu too stable.", "Without a U, the gap in r²SCAN+rVV10 of a compound with moments on an open d shell can be several times too narrow.", "r²SCAN+rVV10 can choose the wrong magnetic order, or give one to a crystal that really has none."], "structure": {"cell": {"a": 5.932, "b": 6.391, "c": 8.089, "alpha": 72.06, "beta": 80.49, "gamma": 84.23}, "sites": [["K", "1a", 0, 0, 0], ["Cu", "2i", 0.4754, 0.5257, 0.8099], ["V", "1g", 0, 0.5, 0.5], ["Cl", "2i", 0.0834, 0.5129, 0.7743], ["Cl", "2i", 0.1605, 0.8234, 0.3688], ["Cl", "2i", 0.3521, 0.3053, 0.4586], ["Cl", "2i", 0.5069, 0.7718, 0.9581]], "relaxed_in": "r²SCAN+rVV10", "starting_structure": "a calculated one from the Alexandria database"}, "values": {"is_altermagnet": false, "largest_spin_moment_within_a_sphere_μB": 1.02}, "ground_state": {"method": "r²SCAN+rVV10", "program": "dft", "energy_above_hull_meV_per_atom": 59, "magnetic_order": "antiferromagnetic"}, "notes_on_the_results": {"notes": ["In the calculated order, spins are parallel out to 5.93 Å, and opposed in all of the V–V pairs at 6.39 Å and in none at 8.09 Å. The real crystal's pattern can be another.", "It isn't an altermagnet, since a translation takes one spin's atoms to the other's, which makes the two spins' bands the same at every k-point. None of the orders that were searched is one."]}}